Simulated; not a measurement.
{"formula": "Sr2Rh2Ga3", "space_group": "C2/m", "property": "Bader charges", "method": {"name": "r²SCAN, with Bader's analysis of the density", "program": "our DFT code", "known_error": "In our tests on over 100 crystals, our DFT code's and VASP's mean charges of an element differed by 0.01 e in the median, and by about 0.3 e at most, in perchlorates, where our DFT code's match a calculation with all the electrons."}, "notes": ["Sites are numbered by element in the order of the structure's list, and are given only where an element's atoms differ by 0.05 e or more.", "A Bader charge is not an oxidation state: in a salt it's usually smaller, and in an alloy it also counts how the atoms share the space.", "Our own script averages the atoms' charges, and gives any maximum of the density on a bond between two like atoms of a non-metal or metalloid to those atoms.", "Electrons between the atoms, as in an electride, count as an atom's unless the density has a maximum there."], "values": {"mean_charges_e": {"Sr": 1.31, "Rh": -1.15, "Ga": -0.11}, "charges_of_unlike_sites_e": {"Ga1": 0.02, "Ga2": -0.17}, "mean_basin_volumes_Å3": {"Sr": 19.9, "Rh": 24.3, "Ga": 20.3}}, "structure": {"cell": {"a": 11.119, "b": 3.984, "c": 7.661, "beta": 118.35}, "sites": [["Sr", "4i", 0.363, 0, 0.2386], ["Rh", "4i", 0.3757, 0, 0.7935], ["Ga", "2a", 0, 0, 0], ["Ga", "4i", 0.1569, 0, 0.44]], "relaxed_in": "r²SCAN", "starting_structure": "a calculated one from the Alexandria database"}, "ground_state": {"method": "r²SCAN", "program": "our DFT code", "energy_above_hull_meV_per_atom": 46, "magnetic_order": "none"}, "run_times": {"this_property": ["Our DFT code, r²SCAN single point with Bader charges (7 atoms, 675 k-points): 14 s on 16 vCPUs (Intel Xeon)."]}}